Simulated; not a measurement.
{"formula": "K2NaAlAs2", "space_group": "Ibam", "property": "electronic permittivity and Born charges", "method": {"name": "HSE06 perturbation theory, with the ions held, on the structure from r²SCAN+rVV10", "program": "dft", "known_error": "In our tests of HSE06 on 19 crystals without moments, the electronic permittivity was typically 2% from the measured one, and at worst 35% too low."}, "notes": ["Those differ slightly, which adds to the error of any difference between the runs, and can by itself fail a check.", "The indices and the reflectance, at normal incidence, hold well below the gap and above the vibrations, and the polarisability is by Clausius and Mossotti's relation. A single permittivity is a mean over directions, and the single index and the reflectance follow from the mean electronic permittivity. The principal indices are listed lowest first, and the birefringence is their spread.", "Tensors have x along a and y in the plane of a and b, and a Born tensor is that of the atom at its site's listed position, with a row for each direction of the field.", "The structure's stability wasn't tested in HSE06.", "The remaining notes are on the crystal's structure and ground state.", "The gap in r²SCAN+rVV10 is typically 20 to 30% too narrow, by our tests."], "caution": "Some of these results are doubtful; see the notes after them.", "values": {"electronic_permittivity": 5.68, "refractive_index": 2.38, "principal_refractive_indices": [2.24, 2.364, 2.537], "birefringence": 0.297, "reflectance_below_the_gap": 0.167, "electronic_polarisability_Å3_per_formula_unit": 23.2, "electronic_permittivity_tensor": [[5.59, 0, 0], [0, 5.02, 0], [0, 0, 6.44]], "born_charges_e": [{"site": "K", "mean": 1.14, "tensor": [[1.02, -0.23, 0], [-0.11, 1.33, 0], [0, 0, 1.08]]}, {"site": "Na", "mean": 0.81, "tensor": [[1.32, 0, 0], [0, 0.29, 0], [0, 0, 0.82]]}, {"site": "Al", "mean": 1.86, "tensor": [[1.36, 0, 0], [0, 0.94, 0], [0, 0, 3.27]]}, {"site": "As", "mean": -2.48, "tensor": [[-2.36, 0.67, 0], [0.51, -1.95, 0], [0, 0, -3.13]]}]}, "structure": {"cell": {"a": 6.689, "b": 14.841, "c": 6.433}, "sites": [["K", "8j", 0.2356, 0.1752, 0], ["Na", "4a", 0, 0, 0.25], ["Al", "4b", 0.5, 0, 0.25], ["As", "8j", 0.2022, 0.4051, 0]], "relaxed_in": "r²SCAN+rVV10", "starting_structure": "a calculated one from the Materials Project"}, "ground_state": {"method": "r²SCAN+rVV10", "program": "dft", "energy_above_hull_meV_per_atom": 0, "magnetic_order": "none"}, "notes_on_the_results": {"notes": ["The field's k-mesh was a little too coarse. So HSE06's response is corrected by two thirds of the change that r²SCAN shows from that mesh to a converged one, since HSE06's electronic permittivity changed by about that share in our tests. Uncorrected, the mean electronic permittivity is 5.51."]}, "run_times": {"this_property": ["HSE06 single point (12 atoms, 16 k-points): 15 s on 16 vCPUs (Intel Xeon).", "HSE06 DFPT permittivity and Born charges with their ground state (12 atoms, 16 k-points): 9.0 min on 16 vCPUs (AMD EPYC).", "r²SCAN DFPT permittivity and Born charges with their ground state (12 atoms, 16 k-points): 2.6 min on 4 vCPUs (AMD EPYC).", "r²SCAN DFPT permittivity and Born charges with their ground state (12 atoms, 48 k-points, 216-point k-mesh for the density and further k-points of its own for the field's response): 3.1 min on 4 vCPUs (Intel Xeon Platinum 8259CL).", "Together these used 2.9 vCPU-hours."]}}